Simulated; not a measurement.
{"formula": "Rb2ThRe2N6", "space_group": "C2/m", "property": "band gap", "method": {"name": "HSE06, without phonons or spin–orbit coupling, but for the values that name the coupling", "program": "dft", "known_error": "In our tests on 150 semiconductors to which it gave 1 to 4 eV, HSE06 missed the measured gap by 0.3 eV on average, and was up to about 1 eV too narrow in ionic ones."}, "notes": ["The change that spin–orbit coupling makes to the gap is from HSE06 made self-consistent with it.", "Coordinates of k are in the reciprocal axes of the conventional cell."], "values": {"band_gap_eV": 2.14, "gap_type": "indirect", "valence_top_at": "Γ", "conduction_bottom_at": "zone-boundary point k = (0.5, 0.5, 0)", "least_direct_gap_eV": 2.66, "least_direct_gap_at": "zone-boundary point k = (0.5, 0.5, 0)", "band_gap_with_spin_orbit_eV": 2.11, "least_direct_gap_with_spin_orbit_eV": 2.59}, "structure": {"cell": {"a": 11.014, "b": 6.316, "c": 7.418, "beta": 121.36}, "sites": [["Rb", "4i", 0.2126, 0, 0.6726], ["Th", "2a", 0, 0, 0], ["Re", "4i", 0.4437, 0, 0.2897], ["N", "4i", 0.2584, 0, 0.1844], ["N", "8j", 0.0106, 0.2642, 0.2432]], "relaxed_in": "r²SCAN", "starting_structure": "a calculated one from the Alexandria database"}, "ground_state": {"method": "r²SCAN", "program": "dft", "energy_above_hull_meV_per_atom": 33, "band_gap_eV": 1.43, "band_gap_with_spin_orbit_eV": 1.4, "magnetic_order": "none"}, "run_times": {"this_property": ["HSE06 single point with band energies, 2 runs (11 atoms): 5 s (3×3×3 k-mesh, bands at 1 k-point) and 27 s (75 k-points, bands at 5 k-points) on 16 vCPUs.", "HSE06+SOC single point with band energies (11 atoms, 3×3×3 k-mesh, bands at 1 k-point): 1.7 min on 16 vCPUs (Intel Xeon).", "Together these used 35 vCPU-minutes."]}}